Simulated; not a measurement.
{"formula": "TlAgScCl5", "space_group": "C2/c", "property": "electric field gradients and quadrupole couplings", "method": {"name": "r²SCAN+rVV10", "program": "dft", "known_error": "In our tests on 74 crystals, 83 quadrupole couplings of various elements lay typically 10% from the measured ones, and within 25% four times in five, though small ones can be far off."}, "notes": ["The gradients are for atoms at rest. Vzz is the tensor's principal value of largest size. A coupling is the size of eQVzz/h, for the isotope's tabulated quadrupole moment Q (Stone, IAEA, INDC(NDS)-0833, 2021). A site's number counts its element's sites in the structure's order.", "Spin–orbit coupling is left out, which can move the gradients at and beside Tl. In our tests it moved some heavy elements' by next to nothing, and Bi's in Bi₂Se₃ by over half.", "We haven't compared a gradient at Tl with measurement, so the known error doesn't cover it.", "The remaining notes are on the crystal's structure and ground state.", "r²SCAN+rVV10 puts Cu's and Ag's filled d levels too high, so such a compound's gap is typically 1 to 2 eV too narrow, and can close."], "caution": "Some of these results are doubtful; see the notes after them.", "structure": {"cell": {"a": 8.118, "b": 11.412, "c": 9.297, "beta": 104.48}, "sites": [["Tl", "4e", 0, 0.362, 0.25], ["Ag", "4e", 0, 0.6503, 0.25], ["Sc", "4a", 0, 0, 0], ["Cl", "4e", 0, 0.0844, 0.25], ["Cl", "8f", 0.1176, 0.1889, 0.602], ["Cl", "8f", 0.2048, 0.4282, 0.9821]], "relaxed_in": "r²SCAN+rVV10", "starting_structure": "a calculated one from the Alexandria database"}, "values": {"sites": {"Tl": {"Vzz_1e21_V_per_m2": 8.61, "asymmetry": 0.79}, "Ag": {"Vzz_1e21_V_per_m2": -6.1, "asymmetry": 0.71}, "Sc": {"Vzz_1e21_V_per_m2": 2.1, "asymmetry": 0.96, "isotope": "45Sc", "quadrupole_coupling_size_MHz": 11.2, "highest_NQR_line_MHz": 2.15}, "Cl1": {"Vzz_1e21_V_per_m2": 6.86, "asymmetry": 0.71, "Vzz_axis": "along c", "isotope": "35Cl", "quadrupole_coupling_size_MHz": 13.6, "highest_NQR_line_MHz": 7.33}, "Cl2": {"Vzz_1e21_V_per_m2": 6.46, "asymmetry": 0.41, "Vzz_axis": "at 19° to its shortest bond (to Sc)", "isotope": "35Cl", "quadrupole_coupling_size_MHz": 12.8, "highest_NQR_line_MHz": 6.56}, "Cl3": {"Vzz_1e21_V_per_m2": 7.23, "asymmetry": 0.89, "Vzz_axis": "at 36° to its shortest bond (to Sc)", "isotope": "35Cl", "quadrupole_coupling_size_MHz": 14.3, "highest_NQR_line_MHz": 8.03}}}, "ground_state": {"method": "r²SCAN+rVV10", "program": "dft", "energy_above_hull_meV_per_atom": 37, "magnetic_order": "none"}, "notes_on_the_results": {"notes": ["By Löwdin's projections, Cl1's p orbital along the axis of Vzz holds 1.75 electrons, and the two across it 1.86 each on average; Cl2's p orbital along the axis of Vzz holds 1.78 electrons, and the two across it 1.86 each on average; Cl3's p orbital along the axis of Vzz holds 1.77 electrons, and the two across it 1.87 each on average. These counts move charge from anions to cations, so they compare only between sites with like neighbours, and to about 0.03 electron. In our tests an imbalance of under 0.2 electron followed the gradient poorly.", "Where the asymmetry is near 1, Vzz's sign and axis say little.", "The remaining notes are on the crystal's structure and ground state.", "The crystal's relaxation moved far from the starting structure."]}, "run_times": {"this_property": ["r²SCAN+rVV10 single point with electric field gradients (16 atoms, 96 k-points): 6 s on 16 vCPUs (AMD EPYC).", "r²SCAN+rVV10 single point (16 atoms, 96 k-points): 18 s on 16 vCPUs (Intel Xeon).", "Together these used 6.4 vCPU-minutes."]}}